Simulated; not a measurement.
{"formula": "Cu2MoO4", "space_group": "Fd-3m", "property": "Seebeck coefficient against doping and temperature", "of": {"carriers": "holes"}, "method": {"name": "Boltzmann equation at a constant relaxation time, on r²SCAN's bands with spin–orbit coupling", "program": "The DFT code and BoltzTraP2 26.3.1", "known_error": "In our tests on 18 doped crystals with gaps under 1 eV in r²SCAN, it missed 76 measured coefficients by 24 μV/K in the median, and nine in ten by under 100."}, "notes": ["BoltzTraP2 interpolated the bands from 54 k-points that symmetry leaves distinct, and misses further points near the edges by about 2 meV.", "Each mass is that of one parabolic band with as many holes and the same conductivity or Seebeck coefficient. Those are of the holes alone, and count the undoped crystal's own among them.", "While one sign of carrier conducts, the coefficient depends on how the relaxation time changes with energy, and not on its length. The second set of values has scattering in proportion to the density of states, which in doped crystals missed measurements by more, nearly always falling short, and sometimes had the wrong sign.", "Doping only moves the Fermi level in the static crystal's bands, which is crude at 10²¹ per cm³. Phonon drag and polarons are left out, and whether the crystal can be so doped or so heated isn't calculated.", "The remaining notes are on the crystal's structure and ground state.", "r²SCAN binds monovalent Cu in oxides too weakly against divalent Cu and the metal, by about 0.1 eV for each Cu atom in our test against measurement. So it makes Cu₂O unstable against CuO and Cu, though the real one is stable.", "r²SCAN puts Cu's and Ag's filled d levels too high, so such a compound's gap is typically 0.8 to 1.5 eV too narrow, and can close."], "caution": "Some of these results are doubtful; see the notes after them.", "values": {"net_doping_per_cm3": [1e+18, 1e+19, 1e+20, 1e+21], "seebeck_coefficient_microvolt_per_K": {"300 K": [773, 575, 381, 203], "600 K": [826, 672, 475, 279], "900 K": [-304, 164, 502, 317]}, "seebeck_coefficient_with_scattering_by_density_of_states_microvolt_per_K": {"300 K": [617, 419, 230, 91], "600 K": [687, 573, 377, 192], "900 K": [-442, -97, 427, 257]}, "conductivity_over_relaxation_time_1e18_per_ohm_m_s": {"300 K": [0.0057, 0.057, 0.56, 5.2], "600 K": [0.0037, 0.036, 0.36, 3.4], "900 K": [0.052, 0.049, 0.26, 2.5]}, "undoped_seebeck_coefficient_microvolt_per_K": {"600 K": -458, "900 K": -351}, "undoped_seebeck_coefficient_with_scattering_by_density_of_states_microvolt_per_K": {"600 K": -643, "900 K": -467}, "undoped_conductivity_over_relaxation_time_1e18_per_ohm_m_s": {"600 K": 0.0012, "900 K": 0.055}, "undoped_carriers_of_each_sign_per_cm3": {"600 K": 9e+16, "900 K": 5.2e+18}, "fermi_level_below_the_valence_band_top_eV": {"300 K": [-0.15, -0.09, -0.03, 0.04], "600 K": [-0.39, -0.27, -0.15, -0.03], "900 K": [-0.52, -0.46, -0.3, -0.11]}, "conductivity_mass_in_electron_masses": {"300 K": [5.0, 5.0, 5.0, 5.5], "600 K": [7.9, 7.9, 7.9, 8.3], "900 K": [11, 11, 11, 11]}, "seebeck_mass_in_electron_masses": {"300 K": [8.7, 8.7, 9.0, 9.9], "600 K": [9.3, 9.3, 9.3, 9.3], "900 K": [8.5, 8.5, 8.5, 8.4]}, "highest_power_factor_over_relaxation_time_1e10_W_per_m_K2_s": {"300 K": 21, "600 K": 27, "900 K": 25}, "doping_at_that_power_factor_per_cm3": {"300 K": 1e+21, "600 K": 1e+21, "900 K": 1e+21}, "seebeck_coefficient_at_that_power_factor_microvolt_per_K": {"300 K": 203, "600 K": 279, "900 K": 317}, "gap_of_these_bands_eV": 1.0}, "structure": {"origin_choice": 2, "cell": {"a": 8.577}, "sites": [["Cu", "16c", 0, 0, 0], ["Mo", "8b", 0.375, 0.375, 0.375], ["O", "32e", 0.2531, 0.2531, 0.2531]], "relaxed_in": "r²SCAN", "starting_structure": "a calculated one from the Open Quantum Materials Database"}, "ground_state": {"method": "r²SCAN", "program": "dft", "energy_above_hull_meV_per_atom": 104, "magnetic_order": "none"}, "notes_on_the_results": {"notes": ["The undoped crystal's own electrons and holes change the coefficient by 10 μV/K or more up to 10¹⁸ per cm³ at 600 K and up to 10²⁰ at 900 K, and the second set's often at heavier doping and lower temperature too. Those values, of which some even have their sign reversed, hang on the gap, and on giving electrons and holes the same relaxation time. r²SCAN usually makes a gap too narrow. HSE06 gives these bands a gap of 1.94 eV.", "The bands have a gap of 1.00 eV, against a gap of 1.03 eV without spin–orbit coupling.", "Within 0.3 eV of their top, the valence bands have maxima at Γ (one valley), at Γ (one valley, shared by 2 bands, 0.05 eV lower), at L (4 valleys, 0.05 eV lower), at L (4 valleys, 0.14 eV lower) and further off at other points. Valleys with a barrier of under 15 meV between them count as one.", "The undoped values hang on the gap, and the coefficient above all on the assumption that electrons and holes have the same relaxation time. At 600 K they hold only for a perfect crystal, since a real one's defects can outnumber so few carriers. At 300 K the gap is too wide for the sums to give them.", "The highest power factor is sought among the dopings of 10¹⁷ to 10²¹ per cm³ that give the coefficient the carriers' own sign, and leave the Fermi level within 0.5 eV of the gap. At 300, 600 and 900 K it is still rising at one of those limits."]}, "run_times": {"this_property": ["r²SCAN+SOC single point with band energies, 2 runs (14 atoms, 4×4×4 k-mesh): 9 s (bands at 16 k-points) and 15 s (bands at 63 k-points) on 16 vCPUs (AMD EPYC).", "r²SCAN+SOC single point with band energies (14 atoms, 4×4×4 k-mesh, bands at 7 k-points): 14 s on 4 vCPUs (AMD EPYC).", "BoltzTraP2, band interpolation and Boltzmann transport (14 atoms, 19 bands, 54 irreducible k-points): 13 s on 4 vCPUs (AMD EPYC).", "BoltzTraP2, band interpolation and search for valleys (14 atoms, 19 bands, 54 irreducible k-points): 4 s on 4 vCPUs (AMD EPYC).", "Together these used 8.5 vCPU-minutes."]}}